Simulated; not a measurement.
{"formula": "Ba3Ta5O15", "space_group": "P4/mbm", "property": "electric field gradients and quadrupole couplings", "method": {"name": "r²SCAN", "program": "dft", "known_error": "In our tests on 74 crystals, 83 quadrupole couplings of various elements lay typically 10% from the measured ones, and within 25% four times in five, though small ones can be far off."}, "notes": ["The gradients are for atoms at rest. Vzz is the tensor's principal value of largest size. A coupling is the size of eQVzz/h, for the isotope's tabulated quadrupole moment Q (Stone, IAEA, INDC(NDS)-0833, 2021). A site's number counts its element's sites in the structure's order.", "Spin–orbit coupling is left out, which can move the gradients at and beside Ta. In our tests it moved some heavy elements' by next to nothing, and Bi's in Bi₂Se₃ by over half."], "caution": "Some of these results are doubtful; see the notes after them.", "values": {"sites": {"Ba1": {"Vzz_1e21_V_per_m2": 1.67, "asymmetry": 0.0, "isotope": "137Ba", "quadrupole_coupling_size_MHz": 9.53, "highest_NQR_line_MHz": 4.76}, "Ba2": {"Vzz_1e21_V_per_m2": 9.15, "asymmetry": 0.65, "isotope": "137Ba", "quadrupole_coupling_size_MHz": 52.2, "highest_NQR_line_MHz": 27.9}, "Ta1": {"Vzz_1e21_V_per_m2": 10.8, "asymmetry": 0.4, "isotope": "181Ta", "quadrupole_coupling_size_MHz": 826, "highest_NQR_line_MHz": 174}, "Ta2": {"Vzz_1e21_V_per_m2": 12.7, "asymmetry": 0.31, "isotope": "181Ta", "quadrupole_coupling_size_MHz": 976, "highest_NQR_line_MHz": 207}, "O1": {"Vzz_1e21_V_per_m2": -2.0, "asymmetry": 0.52, "Vzz_axis": "at right angles to c", "isotope": "17O", "quadrupole_coupling_size_MHz": 1.24, "highest_NQR_line_MHz": 0.355}, "O2": {"Vzz_1e21_V_per_m2": -2.16, "asymmetry": 0.61, "Vzz_axis": "along c", "isotope": "17O", "quadrupole_coupling_size_MHz": 1.34, "highest_NQR_line_MHz": 0.378}, "O3": {"Vzz_1e21_V_per_m2": -1.45, "asymmetry": 1.0, "isotope": "17O", "quadrupole_coupling_size_MHz": 0.899, "highest_NQR_line_MHz": 0.238}, "O4": {"Vzz_1e21_V_per_m2": 1.16, "asymmetry": 0.86, "Vzz_axis": "at right angles to c (towards a neighbouring Ta)", "isotope": "17O", "quadrupole_coupling_size_MHz": 0.717, "highest_NQR_line_MHz": 0.194}, "O5": {"Vzz_1e21_V_per_m2": 2.26, "asymmetry": 0.29, "Vzz_axis": "at right angles to c (towards a neighbouring Ta)", "isotope": "17O", "quadrupole_coupling_size_MHz": 1.4, "highest_NQR_line_MHz": 0.414}}}, "structure": {"cell": {"a": 12.636, "c": 3.982}, "sites": [["Ba", "2a", 0, 0, 0], ["Ba", "4g", 0.1693, 0.6693, 0], ["Ta", "2c", 0, 0.5, 0.5], ["Ta", "8j", 0.0766, 0.2131, 0.5], ["O", "2d", 0, 0.5, 0], ["O", "4h", 0.2813, 0.7813, 0.5], ["O", "8i", 0.0779, 0.2084, 0], ["O", "8j", 0.0067, 0.6563, 0.5], ["O", "8j", 0.0683, 0.8595, 0.5]], "relaxed_in": "r²SCAN", "starting_structure": "a calculated one from the Materials Project"}, "ground_state": {"method": "r²SCAN", "program": "dft", "energy_above_hull_meV_per_atom": 0, "magnetic_order": "none"}, "notes_on_the_results": {"notes": ["By Löwdin's projections, O1's p orbital along the axis of Vzz holds 1.70 electrons, and the two across it 1.64 each on average; O2's p orbital along the axis of Vzz holds 1.69 electrons, and the two across it 1.64 each on average; O5's p orbital along the axis of Vzz holds 1.62 electrons, and the two across it 1.68 each on average. These counts move charge from anions to cations, so they compare only between sites with like neighbours, and to about 0.03 electron. So small an imbalance says little about the gradient.", "At Ba1, Ba2, Ta1 and Ta2, a coarser mesh of k-points may change the gradient by up to a quarter, or by 0.04 × 10²¹ V/m² where it is small.", "Where the asymmetry is near 1, Vzz's sign and axis say little.", "The remaining notes are on the crystal's structure and ground state.", "The ground state's Fermi level lies about 0.5 eV above a gap of about 3.0 eV, with 2 electrons between them for every 46 atoms. A functional without exact exchange, or a high symmetry, can spread out a carrier that the real crystal traps."]}, "run_times": {"this_property": ["r²SCAN single point with electric field gradients, 2 runs (46 atoms): 30 s (108 k-points) and 41 s (144 k-points) on 16 vCPUs (AMD EPYC).", "r²SCAN single point (46 atoms, 144 k-points): 47 s on 16 vCPUs (Intel Xeon).", "Together these used 31 vCPU-minutes."]}}